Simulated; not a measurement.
{"formula": "La2RhAu", "space_group": "Amm2", "property": "surface energy and work function", "of": {"face": "(0 0 1)", "terminations": ["Au, with La at 0.78 Å beneath it as cut", "Rh, with La at 0.30 Å beneath it as cut"]}, "method": {"name": "r²SCAN on a slab", "program": "dft", "known_error": "In our r²SCAN tests, work functions were 0.2 eV too low on average and up to 0.7 (37 faces of 16 crystals), and five elements' mean surface energies within 21% of measurement; compounds' are untested."}, "notes": ["The surface stress is rough: in our test on one face of a metal, it went from 0.8 to 1.9 N/m with the mesh and the thickness.", "The cut breaks 10.5 La–Au (3.10 Å), 10.5 La–La (3.86 Å), 10.5 La–Rh (3.48 Å) and 10.5 Rh–Au (3.06 Å) bonds per nm², for the two new faces together.", "The slab's two sides differ, so its energy and stress are their means, and any pair of numbers is in the order of the terminations.", "The slab is bare and stoichiometric. A learned potential (PET-OMat) chose its cut and starting positions, from which r²SCAN relaxed it, with its middle held. A reconstruction may have been missed, and no other thickness was tried.", "The values leave out spin–orbit coupling."], "structure": {"cell": {"a": 4.601, "b": 4.133, "c": 10.831}, "sites": [["La", "2a", 0, 0, 0], ["La", "2b", 0.5, 0, 0.2857], ["Rh", "2a", 0, 0, 0.7584], ["Au", "2b", 0.5, 0, 0.5718]], "relaxed_in": "r²SCAN", "starting_structure": "a calculated one from the Alexandria database", "slab": {"atoms": 12, "thickness_A": 16.2, "surface_cell": {"a": 4.13, "b": 4.6, "gamma": 90.0}}}, "values": {"mean_surface_energy_J_per_m2": 0.83, "work_function_eV": [3.35, 3.21], "mean_tensile_surface_stress_averaged_over_directions_N_per_m": 0.9, "outer_atoms_move_out_from_slab_middle_A": [{"Au": -0.11}, {"Rh": -0.18}]}, "ground_state": {"method": "r²SCAN", "program": "dft", "energy_above_hull_meV_per_atom": 15, "magnetic_order": "none"}, "notes_on_the_results": {"notes": ["Another cut of this face gives 0.87 J/m², as the mean of its two sides.", "The remaining notes are on the crystal's structure and ground state.", "Another structure of this formula, one from Alexandria in space group P2_1/m, lies 10 meV per atom below the crystal."]}, "run_times": {"this_property": ["The learned potential PET-OMat, first guess at the structure, which DFT may not use (4 atoms): 19 s on 4 vCPUs (AMD EPYC).", "The learned potential PET-OMat, screening and relaxations of candidate slabs, 3 runs (at most 112 atoms): from 33 s (1 face) to 1.9 min (13 faces) on 16 vCPUs, summing to 3.1 min.", "r²SCAN relaxation in a fixed cell, 5 runs (cell with vacuum): from 24 s (12 atoms, 72 k-points, 5 steps) to 1.8 min (20 atoms, 42 k-points, 5 steps) on 16 vCPUs, summing to 5.5 min.", "r²SCAN single point, 7 runs: from 23 s (12 atoms, 168 k-points, cell with vacuum) to 2.2 min (24 atoms, 70 k-points, cell with vacuum) on 16 vCPUs, summing to 6.2 min.", "r²SCAN single point, 2 runs (4 atoms): 1.8 min (2,016 k-points) and 2.0 min (1,980 k-points) on 4 vCPUs (Intel Xeon).", "Together these used 4.2 vCPU-hours.", "These runs were for 5 cuts of its faces together."]}}